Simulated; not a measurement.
{"formula": "Bi5Fe2O12", "space_group": "C2/m", "property": "refractive index and optical absorption", "method": {"name": "r²SCAN+U by independent particles, moved to HSE06's gap, without excitons, local fields, phonons or spin–orbit coupling", "program": "dft", "known_error": "We have no test on magnets, and in our tests on 54 other crystals with direct gaps over 1.2 eV, it missed the refractive index measured below the gap by 3% on average."}, "notes": ["Spin–orbit coupling, which is left out, may change the gap and this spectrum.", "HSE06 can hold up moments and open a false gap in a compound that is really a metal, as many with one d electron or a mixed valence are.", "The onsets share the error of HSE06's gap. In our tests on 44 magnetic insulators of 3d metals, HSE06 missed the measured gap, mostly an edge of absorption, by 0.7 eV on average, and was usually too wide.", "The remaining notes are on the crystal's structure and ground state.", "The ground state's band edges weren't searched for again with spin–orbit coupling, so its gap with that may be too wide. The ground state's two gaps alone don't show whether spin–orbit coupling has inverted the bands.", "In our tests on oxides, the gap in r²SCAN with a U missed measured ones by 0.5 eV on average, and was about as often too wide as too narrow.", "r²SCAN+U can choose the wrong magnetic order, or give one to a crystal that really has none."], "caution": "The crystal's structure or ground state is in some doubt; see the notes after the results.", "structure": {"cell": {"a": 12.532, "b": 6.088, "c": 7.127, "beta": 107.95}, "sites": [["Bi", "2a", 0, 0, 0], ["Bi", "4i", 0.3166, 0, 0.6623], ["Bi", "4i", 0.3124, 0, 0.1508], ["Fe", "4h", 0, 0.2348, 0.5], ["O", "4i", -0.0008, 0, 0.3053], ["O", "4i", 0.5007, 0, 0.6867], ["O", "8j", 0.1325, 0.235, 0.0721], ["O", "8j", 0.1665, 0.2698, 0.5896]], "relaxed_in": "r²SCAN+U (U = 2.5 eV on Fe)", "starting_structure": "a calculated one from the Alexandria database"}, "values": {"refractive_index_at_long_wavelengths": 3.21, "electronic_permittivity": 10.3, "refractive_index_at_589_nm": 2.81, "refractive_index_at_589_nm_by_polarisation": {"nearly perpendicular to the bc plane": 2.43, "at 4° from c": 2.95, "along b": 3.01}, "birefringence_at_long_wavelengths": 0.523, "birefringence_at_589_nm": 0.582, "abbe_number": null, "onset_of_direct_absorption_at_1_per_μm_eV": 0.7, "onset_above_band_gap_eV": 0.08, "onset_of_direct_absorption_at_10_per_μm_eV": 0.81, "direct_absorption_at_589_nm_per_μm": 9.4, "efficiency_of_an_ideal_solar_cell_0.5_μm_thick_by_direct_absorption_percent": 19.4}, "ground_state": {"method": "r²SCAN+U", "program": "dft", "energy_above_hull_meV_per_atom": 55, "magnetic_order": "antiferromagnetic"}, "notes_on_the_results": {"notes": ["Every transition is moved up by 0.48 eV, which makes the least direct gap 0.65 eV, as in HSE06. The band gap in HSE06 is 0.62 eV, and without phonons nothing is absorbed between the two.", "The transition across r²SCAN+U's least direct gap is forbidden or nearly so: its Kane energy 2|p|²/m is under 0.01 eV. The first transition at that point whose mean Kane energy is 1 eV or more lies 2.20 eV higher.", "The polarisations' onsets lie close together: their spread, from where one reaches 1 per μm to where all do, is 0.06 eV.", "Up to 8 eV, the mean ε₂, smoothed, has peaks of 8.6 at 0.9 eV, 4.2 at 3.1 eV and 7.0 at 6.4 eV.", "Light of 589 nm lies above the direct gap, so the index there is the real part of a complex one, which we haven't tested and which can change fast with the wavelength. The mean index doesn't rise from 656 nm to 486, where it is 2.75 and 2.68, so it has no Abbe number.", "Sunlight (AM1.5G) offers 61.5 mA/cm² above the band gap of 0.62 eV, of which a film 500 nm thick on a mirror, with no reflection at its front, absorbs 60.3. With only the radiative loss of a perfect absorber with that gap, a film's efficiency would be 19.4%. That is as uncertain as the absorption near the edge.", "The shift exceeds the gap that it corrects, so the strength of the absorption near the edge is uncertain. Where that absorption is strong, the index is uncertain too, even at long wavelengths. In a magnet one shift for all transitions is crude, and those within an ion's own shell, which colour many such crystals, are missing. Its magnetic order, with its orbitals, has less symmetry than the given structure, and so adds to any difference between polarisations. Domains, or warmth, would average that part out. With Bi, spin–orbit coupling could lower the edge by as much as 1.2 eV. If p, d or f levels of Bi form a band edge, spin–orbit coupling mixes them, which can brighten a weak or forbidden transition, though not one that parity forbids.", "The remaining notes are on the crystal's structure and ground state.", "In its magnetic order, a distortion shifts atoms by up to 0.06 Å, which is averaged out in the structure that is given."]}, "run_times": {"this_property": ["HSE06 single point with band energies, 3 runs (76 atoms, 4 k-points, spin-polarised): from 16 min (bands at 3 k-points) to 29 min (bands at 5 k-points) on 32 vCPUs, summing to 68 min.", "PBEsol+U single point, 2 runs (76 atoms, 4 k-points, spin-polarised): 63 to 93 s each on 4 vCPUs (AMD EPYC).", "PBEsol+U search for the lowest filling of the orbitals (76 atoms, 4 k-points, spin-polarised, light settings): 4.9 min on 4 vCPUs (AMD EPYC).", "r²SCAN+U single point with independent-particle optics, 2 runs (76 atoms, 96 k-points, spin-polarised): 5.5 min (1 k-point for the optics, 126 empty bands) and 4.8 h (262 empty bands) on 32 vCPUs (Intel Xeon).", "Together these used 194 vCPU-hours."]}}